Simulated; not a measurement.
{"formula": "Ac3Si2S8I", "space_group": "C2/c", "property": "point defect", "of": {"defect": "I on S's site", "site": ["S", "8f", 0.0702, 0.1467, 0.5416]}, "method": {"name": "DD-RSH-CAM supercell at one k-point, with the atoms held where r²SCAN+rVV10 left them after a search in PBEsol, and corrected for its size", "program": "VASP 6.6.1, with our DFT code for the band gap and the permittivities, and pydefect 0.10.1 for the correction", "known_error": "This sort of defect wasn't checked systematically, but donors' levels deeper than 0.1 eV were 0.4 eV from measured ones on average, and anion vacancies' 0.2 eV."}, "notes": ["Charges from +1 to −1 were calculated, in a supercell of 84 atoms whose images lie 11.1 Å apart. There, at one mean-value k-point, away from Γ, VASP relaxed 13 defect structures with PBEsol, and then, with r²SCAN+rVV10, the best at each charge that the defect held. A relaxation stops, often at its first step in the second functional, once it is predicted to gain under 4 meV more in the first or 8 meV in the second, and that gain is counted. One that runs out of steps may have up to 50 meV left. The size correction (after Kumagai and Oba) uses a static permittivity of 10.8 to 12.1 by axis. Of three sites it is on the one that is lowest at a charge of +1, by 0.50 and 0.52 eV in PBEsol. Its other charges were started only there, and on another site its levels may differ. Of the four sites that S has, only three were calculated.", "Only the nearest neighbours are listed, so longer bonds may be left out.", "The remaining notes are on the crystal's structure and ground state.", "The gap in r²SCAN+rVV10 is typically 20 to 30% too narrow, by our tests."], "structure": {"cell": {"a": 16.533, "b": 8.113, "c": 11.149, "beta": 98.15}, "sites": [["Ac", "4e", 0, 0.0891, 0.25], ["Ac", "8f", 0.1953, 0.3831, 0.6782], ["Si", "8f", 0.1599, 0.0374, 0.0304], ["S", "8f", 0.0702, 0.1467, 0.5416], ["S", "8f", 0.1457, 0.2379, 0.1461], ["S", "8f", 0.1515, 0.1042, 0.8459], ["S", "8f", 0.2223, 0.4313, 0.4146], ["I", "4e", 0, 0.5155, 0.25]], "relaxed_in": "r²SCAN+rVV10", "starting_structure": "a guess, made by putting other elements into another crystal's structure, and relaxing or resizing it with learned potentials"}, "values": {"host_band_gap_eV": 4.61, "stable_charges": [1, -1], "transition_levels": [{"charges": "+1/-1", "above_valence_band_eV": 2.94, "below_conduction_band_eV": 1.67}]}, "ground_state": {"method": "r²SCAN+rVV10", "program": "our DFT code", "energy_above_hull_meV_per_atom": 0, "magnetic_order": "none"}, "notes_on_the_results": {"notes": ["VASP then ran DD-RSH-CAM on three of the defect's structures and on the perfect cell, with the atoms held. Those are the states that were stable in r²SCAN or might become so, and the hybrid hasn't tested any other charge. The valence-band top is the perfect cell's highest level, moved by r²SCAN's step from its k-point to the true top, and the gap of 4.6 eV is DD-RSH-CAM's by our DFT code. These values leave out spin–orbit coupling, which narrows the ground state's gap by 0.08 eV. DD-RSH-CAM's share of exact exchange falls from 100% at short range to 20% at long range, which is the inverse of the crystal's electronic permittivity, and is half way between at 0.4 Å.", "As the Fermi level rises through the gap, the defect's charge goes from +1 to −1. (+1/−1) lies 2.94 eV above the valence-band top and 1.67 eV below the conduction-band bottom. It takes more than one electron at once (negative U), and there the charge 0 lies 0.20 eV higher.", "Counting from the valence-band top, the study from r²SCAN+rVV10's energies, in HSE06's gap of 4.0 eV, has (+1/−1) at 2.53 eV. That puts (+1/−1) 1.48 eV below HSE06's conduction-band bottom.", "At a charge of +1, it has 1 Si at 2.63 Å and 3 Ac at 3.30 to 3.63 Å, where S had 1 Si at 2.12 Å and 3 Ac at 3.06 to 3.34 Å, and lies 0.3 Å off the site. At a charge of −1, it has 3 Ac at 3.18 to 3.56 Å, 6 S at 3.52 to 3.88 Å, 1 Si at 3.74 Å and 1 I at 3.81 Å, where S had 2 Si at 2.12 to 3.88 Å, 3 Ac at 3.06 to 3.34 Å, 5 S at 3.36 to 4.05 Å and 1 I at 3.88 Å (of which 1 Si is now 4.21 Å away), and lies 0.6 Å off the site, and one Si atom has moved 1.6 Å away from the defect's site."]}, "run_times": {"this_property": ["Our DFT code, r²SCAN DFPT permittivity and Born charges with their ground state (28 atoms, 18 k-points, 144-point k-mesh for the field's response in a reduced basis): 18 min on 16 vCPUs (Intel Xeon).", "Our DFT code, RPA@r²SCAN dielectric matrix at one q-point with its ground state (28 atoms, 1 k-point, 3,088 empty bands, 100 eV screening cutoff): 2.5 min on 16 vCPUs (Intel Xeon).", "Our DFT code, DD-RSH-CAM single point (28 atoms, 9 k-points): 3.2 min on 32 vCPUs (Intel Xeon).", "Our DFT code, DD-RSH-CAM's screened stand-in single point with band energies (28 atoms, 9 k-points, bands at 1 k-point): 3.5 min on 32 vCPUs (Intel Xeon).", "Our DFT code, r²SCAN single point (28 atoms, 18 k-points): 1.7 min on 4 vCPUs (Intel Xeon).", "Our DFT code, r²SCAN single point (28 atoms, 64 k-points): 20 s on 16 vCPUs (AMD EPYC).", "Our DFT code, r²SCAN single point with band energies, 4 runs (28 atoms): from 19 s (18 k-points, bands at 24 k-points) to 1.9 min (18 k-points, bands at 50 k-points) on 16 vCPUs, summing to 3.4 min.", "Our DFT code, HSE06 single point with band energies (28 atoms, 9 k-points, bands at 1 k-point): 5.7 min on 32 vCPUs (Intel Xeon).", "Our DFT code, r²SCAN DFPT Γ-point phonons, permittivity and Born charges with their ground state (28 atoms, 18 k-points, 144-point k-mesh for the field's response in a reduced basis): 85 min on 16 vCPUs (Intel Xeon).", "pydefect, finite-size charge corrections, 14 runs: 2 to 4 s each on 4 vCPUs, summing to 40 s.", "Its runs, timed or not, include those on the perfect crystal, and the semilocal search for the defect's structures."]}}